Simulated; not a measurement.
{"formula": "Cd2CoBr6", "space_group": "P-31m", "property": "effective masses", "method": {"name": "r²SCAN+U+rVV10 without spin–orbit coupling or phonons, as the bare bands' conductivity masses, averaged over each edge's carriers at 300 K", "program": "The DFT code and BoltzTraP2 26.3.1"}, "notes": ["A carrier's mass is the harmonic mean over directions.", "The distance to the next band is the least at one k-point, among the states within 0.1 eV of the edge.", "Spin–orbit coupling splits a degenerate valence top, and can make the holes' density-of-states mass lighter.", "The moments are held in their order, which a real crystal may have lost at 300 K. Another order, even of nearly the same energy, can halve or double a heavy mass.", "Values are capped at 50 mₑ. A heavier mass is only rough, and the interpolation's noise can make it far too light.", "These masses can depend strongly on the U, and with the same U two codes differed by a quarter in one of our tests. Real carriers in such a crystal may hop as small polarons, which are left out.", "The remaining notes are on the crystal's structure and ground state.", "In our tests on five chlorides and bromides, the gap in r²SCAN with a U was up to 1.5 eV too narrow.", "r²SCAN+U+rVV10 can choose the wrong magnetic order, or give one to a crystal that really has none."], "caution": "Some of these results are doubtful; see the notes after them.", "structure": {"cell": {"a": 6.776, "c": 6.232}, "sites": [["Cd", "2c", "1/3", "2/3", 0], ["Co", "1a", 0, 0, 0], ["Br", "6k", 0.3164, 0, 0.2432]], "relaxed_in": "r²SCAN+U+rVV10 (U = 2.3 eV on Co)", "starting_structure": "a calculated one, made by putting other elements into a structure from the Materials Project or the Crystallography Open Database and relaxing it with the learned potential PET-OMat"}, "values": {"electron_mass_mₑ": 2.6, "electron_masses_by_direction_mₑ": {"in the ab plane": 1.7, "along c": "over 50"}, "electron_density_of_states_mass_mₑ": 2.7, "effective_density_of_conduction_states_at_300_K_per_cm3": 1.1e+20, "distance_to_the_next_conduction_band_of_its_spin_eV": 0.66, "hole_mass_mₑ": 4.4, "hole_masses_by_direction_mₑ": {"in the ab plane": 3.3, "along c": 12}, "hole_density_of_states_mass_mₑ": 13, "effective_density_of_valence_states_at_300_K_per_cm3": 1.2e+21, "distance_to_the_next_valence_band_of_its_spin_eV": 0.0}, "ground_state": {"method": "r²SCAN+U+rVV10", "program": "dft", "energy_above_hull_meV_per_atom": 9, "magnetic_order": "antiferromagnetic"}, "notes_on_the_results": {"notes": ["Electrons: 1.73 mₑ in the ab plane and 1000 along c, with a harmonic mean of 2.59. Their density-of-states mass, with all bands and valleys, is 2.73 mₑ. At the edge's own wavevector, the next band of its spin lies 0.81 eV higher. Among the states within 0.1 eV of the edge, that vertical distance falls to about 0.66 eV.", "Two bands of one spin meet at the valence top, to within 5 meV.", "The magnetic cell is twice as large as the crystal's primitive cell. That folds the bands, so the next band can be the same one, brought from another wavevector.", "The interpolation failed our checks on a uniform k-mesh of 144 points, so these masses are from one of 405, with any finer points near the band edges."], "on_the_method": {"known_error": "We have no test on magnets or on bands as narrow as its holes', whose masses depend strongly on the functional and the U, and whose real carriers often hop as small polarons."}}, "run_times": {"this_property": ["r²SCAN+U+rVV10 single point with band energies, 13 runs (18 atoms, 75 k-points, spin-polarised): from 10 s (bands at 1 k-point) to 3.4 min (bands at 320 k-points) on 16 vCPUs, summing to 22 min.", "BoltzTraP2, band interpolation and Boltzmann transport (18 atoms, 24 bands, 258 irreducible k-points): 5 s on 4 vCPUs (AMD EPYC).", "BoltzTraP2, band interpolation and Boltzmann transport (18 atoms, 24 bands, 1,264 irreducible k-points): 96 s on 32 vCPUs (Intel Xeon).", "Together these used 6.7 vCPU-hours."]}}